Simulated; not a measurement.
{"formula": "TaON", "space_group": "P2_1/c", "property": "barrier to an ion's migration", "of": {"ion": "O", "charge": -2, "mechanism": "vacancy", "path": "the easiest"}, "method": {"name": "HSE06 in a supercell, on paths from nudged elastic bands in the learned potential PET-MAD", "program": "Our DFT code, with UPET 0.3.1 and ASE 3.30 for the paths", "known_error": "In our tests on 21 barriers of charged defects in insulators, nearly all of them vacancies, HSE06 missed the measured one by 0.16 eV on average and was too low in 17, where r²SCAN missed by 0.13 eV."}, "notes": ["The barrier is the least energy, above the lowest form of one isolated vacancy, at which the hops that were found join into an endless path. The energy to make the vacancy, its binding to other defects, and zero-point motion are left out.", "The supercell has 72 atoms and repeats every 9.3 Å, with the crystal's lattice held. The vacancy is made by removing O²⁻, against a uniform background charge, so no polaron goes with it. The lattice is r²SCAN's, and HSE06's own could give another barrier. The potential has no notion of charge, so its own energies may be those of another charge.", "The potential's own values and the size corrections come from structures that the learned potential PET-MAD relaxed and DFT didn't. The potential was trained on r²SCAN, and has no notion of charge.", "Each energy has its own size correction, for the strain between the defect and its periodic copies, which the potential finds in a cell of 288 atoms. By a sum over point charges, the charge's interaction with its copies makes the barrier too high by about 0.5 eV divided by the static permittivity, which wasn't calculated.", "HSE06 samples the supercell's whole zone with one special k-point.", "Fixed settings of the search for hops, unless a run says otherwise: BFGS relaxes the defect's forms to 0.015 eV/Å or for 150 steps, whichever comes first. A band starts with 5 to 9 images between its ends, and has springs of 1 eV/Å² and the improved tangent. FIRE moves it to 0.3 eV/Å or for 25 steps, and then, with its top image climbing and looser limits for the others, to 0.04 eV/Å or for 80 steps. A band that passes a resting place is split there. A top image that hasn't settled is then moved on its own, by BFGS. A hop is given up if its ends relax to other places, if over 0.12 eV/Å is left on its top image, or if an atom jumps over 2.2 Å between images. In a larger cell BFGS relaxes each form and saddle to 0.01 eV/Å or for 110 steps, with a saddle kept from moving along its band. Any band still running 120 minutes into the search is stopped, and so is any relaxation at 180 minutes.", "Fixed settings of DFT's correction of a hop: it takes up to 10 quasi-Newton steps, which start from the potential's force constants and move no atom over 0.2 Å. They end once the next is predicted to change the energy by under 0.02 eV, or 0.06 after the last that is allowed, and that change is added. A saddle whose first forces reach 0.15 eV/Å (rms) is also tested by a step off it, if any step is left. HSE06 takes its own such steps after the semilocal functional's, from that one's geometry and force constants wherever it has settled the cell.", "The values leave out spin–orbit coupling.", "The remaining notes are on the crystal's structure and ground state.", "The gap in r²SCAN is typically 20 to 30% too narrow, by our tests."], "caution": "Some of these results are doubtful; see the notes after them.", "structure": {"cell": {"a": 4.971, "b": 5.035, "c": 5.186, "beta": 99.63}, "sites": [["Ta", "4e", 0.2069, 0.0453, 0.2839], ["O", "4e", 0.4378, 0.1742, 0.653], ["N", "4e", 0.0558, 0.744, 0.5211]], "relaxed_in": "r²SCAN", "starting_structure": "a measured one from the Crystallography Open Database"}, "values": {"barrier_eV": 1.14, "path_crosses_the_crystal": "in the bc plane", "hops_calculated_in_DFT": [{"between": "two O sites", "length_Å": 2.7, "direction": "in the bc plane", "saddle_above_the_lowest_form_eV": 1.14}], "neighbours_of_the_moving_ion": {"at_the_limiting_saddle": "1 Ta at 1.95 Å, 2 more Ta at 2.37 to 2.56 Å and 3 N at 2.57 to 2.96 Å", "nearest_other_atom_there": "O at 2.55 Å", "nearest_Ta_there_had_they_not_moved": "1.88 Å", "nearest_Ta_when_it_is_on_its_lattice_site": "3 at 2.01 to 2.16 Å"}, "size_correction_in_the_barrier_eV": 0.05, "by_the_learned_potential_alone": {"barrier_eV": 1.01, "energies_along_the_limiting_hop_without_size_correction_eV": [0.0, 0.31, 0.74, 0.96, 0.71, 0.25, 0.02], "limiting_hop_bows_by_Å": 0.4}}, "ground_state": {"method": "r²SCAN", "program": "our DFT code", "energy_above_hull_meV_per_atom": 0, "magnetic_order": "none"}, "notes_on_the_results": {"notes": ["The path that was followed crosses the crystal along c. With other hops, which only the potential followed here and puts no higher than the limiting one, a path crosses the crystal in the bc plane.", "For comparison, r²SCAN by our DFT code puts the limiting saddle 1.08 eV above the same form of the vacancy, with the same correction for the cell's size, where HSE06 has 1.14.", "On the vacancy as r²SCAN had relaxed it, HSE06 found forces of 0.10 eV/Å (rms), and took 1 step, which moved atoms by up to 0.02 Å. On the saddle as r²SCAN had relaxed it, HSE06 found forces of 0.10 eV/Å (rms), and took 1 step, which moved atoms by up to 0.02 Å.", "In the supercell the potential has 0.96 eV for the saddle that limits its own easiest path, and on the same structures, with no atom moved, a second potential, PET-OMat, has 0.93 eV.", "The search follows a limited number of forms and hops, and can miss a lower path. Of 13 candidate hops, 9 were followed to a saddle.", "The remaining notes are on the crystal's structure and ground state.", "Only estimates put some other structures of this formula higher, so one may still be lower. They rest partly on a stored DFT result in ABINIT's r²SCAN, shifted by a fit to the scale of our DFT code's r²SCAN, and partly on a structure that a learned potential relaxed, and DFT didn't."]}, "run_times": {"this_property": ["Our DFT code, HSE06 single point, 5 runs: from 16 s (12 atoms, 40 k-points) to 1.9 min (71 atoms, 1 k-point, charged cell) on 16 vCPUs (AMD EPYC), summing to 6.0 min.", "Our DFT code, r²SCAN single point, 6 runs: from 4 s (12 atoms, 40 k-points) to 37 s (71 atoms, 1 k-point, charged cell) on 4 vCPUs (AMD EPYC), summing to 2.5 min.", "The learned potential PET-MAD, relaxations and nudged elastic bands for a vacancy's hops (71 atoms, at least 9 paths, minima and saddles relaxed again with 287 atoms): 40 min on 16 vCPUs (Intel Xeon).", "The learned potential PET-MAD, finite-difference Hessian to precondition DFT's steps, 2 runs (71 atoms): 48 s each on 4 vCPUs (Intel Xeon).", "Together these used 13 vCPU-hours."]}}